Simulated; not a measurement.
{"formula": "ZnS", "space_group": "P3m1", "property": "refractive index and optical absorption", "method": {"name": "r²SCAN by independent particles, moved to HSE06's gap, without excitons, local fields, phonons or spin–orbit coupling", "program": "dft", "known_error": "In our tests on 54 crystals with direct gaps over 1.2 eV, it missed the refractive index measured below the gap by 3% on average, while Abbe numbers were about a quarter too high, and absorption near the edge was often only half the measured."}, "notes": ["The onsets share the error of HSE06's gap. In our tests on 150 semiconductors to which it gave 1 to 4 eV, HSE06 missed the measured gap by 0.3 eV on average, and was up to about 1 eV too narrow in ionic ones.", "The remaining notes are on the crystal's structure and ground state.", "The gap in r²SCAN is typically 20 to 30% too narrow, by our tests."], "structure": {"cell": {"a": 3.809, "c": 43.626}, "sites": [["Zn", "1a", 0, 0, 0], ["Zn", "1a", 0, 0, 0.143], ["Zn", "1a", 0, 0, 0.286], ["Zn", "1a", 0, 0, 0.5715], ["Zn", "1a", 0, 0, 0.7144], ["Zn", "1b", "1/3", "2/3", 0.0714], ["Zn", "1b", "1/3", "2/3", 0.2145], ["Zn", "1b", "1/3", "2/3", 0.4287], ["Zn", "1b", "1/3", "2/3", 0.643], ["Zn", "1b", "1/3", "2/3", 0.8572], ["Zn", "1c", "2/3", "1/3", 0.3573], ["Zn", "1c", "2/3", "1/3", 0.5002], ["Zn", "1c", "2/3", "1/3", 0.7858], ["Zn", "1c", "2/3", "1/3", 0.9287], ["S", "1a", 0, 0, 0.0535], ["S", "1a", 0, 0, 0.1966], ["S", "1a", 0, 0, 0.3395], ["S", "1a", 0, 0, 0.625], ["S", "1a", 0, 0, 0.7679], ["S", "1b", "1/3", "2/3", 0.125], ["S", "1b", "1/3", "2/3", 0.2681], ["S", "1b", "1/3", "2/3", 0.4823], ["S", "1b", "1/3", "2/3", 0.6966], ["S", "1b", "1/3", "2/3", 0.9108], ["S", "1c", "2/3", "1/3", 0.4108], ["S", "1c", "2/3", "1/3", 0.5537], ["S", "1c", "2/3", "1/3", 0.8393], ["S", "1c", "2/3", "1/3", 0.9822]], "relaxed_in": "r²SCAN", "starting_structure": "a calculated one from the Materials Project"}, "values": {"refractive_index_at_long_wavelengths": 2.28, "electronic_permittivity": 5.21, "refractive_index_at_589_nm": 2.37, "birefringence_at_long_wavelengths": 0.007, "birefringence_at_589_nm": 0.009, "abbe_number": 20, "onset_of_direct_absorption_at_1_per_μm_eV": 3.43, "onset_above_band_gap_eV": 0.03, "onset_of_direct_absorption_at_10_per_μm_eV": 4.66, "direct_absorption_at_589_nm_per_μm": 0, "efficiency_of_an_ideal_solar_cell_0.5_μm_thick_by_direct_absorption_percent": 1.5}, "measured": ["Measured on ZnS (phase not stated): electronic permittivity 5.105.", "Measured on ZnS (phase not stated): electronic permittivity 5.14 (298 K).", "Measured on ZnS (ZnS type): electronic permittivity 5.07.", "Measured on ZnS (zincblende, F-43m): refractive index 2.36 (single crystal, n0).", "Measured on ZnS (sphalerite, F-43m): refractive index 2.35 (at 589 nm).", "Measured on ZnS (sphalerite, F-43m): refractive index 2.37 (at 589 nm).", "Measured on ZnS (wurtzite, P63mc): size of the birefringence 0.02.", "Measured on ZnS (wurtzite, P63mc): size of the birefringence 0.004 (single crystal, at 1400 nm)."], "ground_state": {"method": "r²SCAN", "program": "dft", "energy_above_hull_meV_per_atom": 0, "magnetic_order": "none"}, "notes_on_the_results": {"notes": ["Every transition is moved up by 0.67 eV, which makes the least direct gap 3.40 eV, as in HSE06. That is also its band gap.", "The transition across r²SCAN's least direct gap, at Γ, is allowed: its Kane energy 2|p|²/m is 7.0 eV, as a mean over polarisations (11 across c and 0.00 along c). That is summed over the 2 transitions within about 0.03 eV of the lowest. Another strong transition lies only 0.04 eV higher, and isn't counted.", "The polarisations' onsets lie close together: their spread, from where one reaches 1 per μm to where all do, is 0.03 eV.", "Up to 10 eV, the mean ε₂, smoothed, has a peak of 13 at 7.1 eV."]}, "run_times": {"this_property": ["HSE06 single point (28 atoms, 36 k-points): 3.4 min on 16 vCPUs (Intel Xeon).", "r²SCAN single point with independent-particle optics, 2 runs (28 atoms, 64 k-points): 76 s (1 k-point for the optics, 50 empty bands) and 39 min (106 empty bands) on 4 vCPUs (Intel Xeon).", "Together these used 3.6 vCPU-hours."]}}